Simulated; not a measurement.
{"step": "cyclo[CH(SiH3)CHCHCHCH]* → cyclo[CH(SiH2)CHCHCHCH]* + H*", "face": "hexagonal MoSi₂(10-11)", "about": "Part of a network of reactions for the thermal atomic layer deposition of MoSi2 on itself. The slab was cut from the crystal at rev-vdW-DF2's lattice (a = 4.612, c = 6.600 Å), and is 6.8 Å thick, with its lowest 45% of atoms held and Si outermost. In rev-vdW-DF2 it had the lowest surface energy, by only 0.7%, of 24 endings of 6 low-index faces that aren't polar, each in its smallest cell, at chemical potentials midway between those of the film's equilibria with its two neighbouring solids. In rev-vdW-DF2's tests of this slab with Cl, CO and an adatom, a finer k-mesh than the energies' moved an energy of adsorption by up to 0.02 eV (1.5%), a wider cell (where the site was the same) by 0.02 eV (1.3%), and more held layers by 0.03 eV (2.0%), where the percentages are of those energies' mean size. The solid MoSi2 of a cycle's reactions is the usual form, against which this one's static energy is +0.028 eV an atom in rev-vdW-DF2. The film is taken to be this form of the crystal, though it may grow in another, or be amorphous.", "method": "Plane-wave PAW DFT in our DFT code. rev-vdW-DF2 made the structures and vibrations, from starts that learned potentials proposed, and r²SCAN+rVV10, optB88-vdW and RPBE are single points on those structures. optB88-vdW is close kin to rev-vdW-DF2, so their agreement shows little, and RPBE has no dispersion, so it binds large fragments too weakly. A star marks what is adsorbed. Each fragment is alone in its cell on a clean face, where a film that grows is crowded and rough. Energies are electronic, with no zero-point energy unless they say so. The slab is Mo18Si42, with its lowest 27 atoms held, in a cell of 1.07 nm² by 25 Å, with a dipole correction. Its k-mesh is 2×2 shifted for structures and 3×3 for energies, which are extrapolated from a Gaussian smearing of 0.2 eV. Each energy had a search for lower electronic states. rev-vdW-DF2's also tested for a magnet, and the other methods have spin only where it found one. Wavenumbers are with the slab held still, so by the reduced mass the stretch of a bond to one of its atoms is too low, by up to about half where that atom is much the lighter. Reactants and products are each at their lowest found, and apart, from runs that aren't among those timed here. For a metal complex that any cycle doses, a whole silane, H2, O2, O3 and N2O, that is only among the forms in which it lands from the gas. Free molecules and solids were relaxed in rev-vdW-DF2 too, in cells and meshes of their own, and each method has one cutoff for them and the slab. Atoms count as bonded within 1.22 times the sum of their covalent radii plus 0.1 Å, and hollows of different stacking aren't told apart.", "search": "The learned potential PET-MAD began 18 scans and 40 guesses with the bonds half made, and refined the lowest, which it also tried at 24 other places. Another learned potential climbed from 32 copies of the lowest tops. DFT tried 1 of the lowest paths, and a lower one may exist. Moves between sites and conformers are taken to be faster than the step. One calculator jumped between all these structures, which is the likely cause of any warning on its trajectory's energy.", "known_errors": ["Against 15 barriers of small molecules on Ru, Rh, Ir and NiAl, derived from measurements (three are those of functionals that match molecular beams, one of them RPBE), the mean absolute error was 0.41 eV (46% of the mean size) in rev-vdW-DF2, 0.50 (55%) in r²SCAN+rVV10, 0.35 (39%) in optB88-vdW and 0.16 (18%) in RPBE. On average rev-vdW-DF2 put the 7 from the gas 0.56 eV (77%) too low, the 5 splittings on the surface 0.29 eV (31%) too low and the 3 recombinations 0.28 eV (22%) too high. In rev-vdW-DF2, 29 differences between them of over 0.2 eV (0.87 on average) were 58% off, and 86% had the right sign. So rev-vdW-DF2 missed our pass mark (0.2 eV and 25%, with differences under 50% off and 85% right in sign). RPBE met it. Trends between faces are barely tested. No measured case had a halogen, a precursor or a large ligand, or was on Mo or a silicide.", "A random 162 steps were searched again on PET-MAD alone, about three times as hard and from another seed. In rev-vdW-DF2 its top was over 0.1 eV lower (about 14% of a typical barrier) in 24, and that much higher in 11. Only 10 of the lower ones were converged saddles that lead to the products, and those were at most 0.5 eV lower.", "As a test of the program alone, VASP made r²SCAN+rVV10 single points on the same structures for 1099 steps of smaller fragments without spin. Its barriers differed from our DFT code's by a mean 0.004 eV (0.6% of their mean size), and by at most 0.03."], "outcome": "The top is a saddle that was converged on DFT's forces, with a negative curvature along its mode. DFT relaxations from its two sides gave the structures before and after it. Those could stop at 0.05 eV/Å, so either may be a shelf and no true minimum. The saddle's mode hardly changes the reacting Si–H distance, so it's mainly another motion, such as a turn, a slide or an approach to the slab.", "top_above_the_reactants_eV": {"rev-vdW-DF2": 0.57, "r²SCAN+rVV10": 0.56, "optB88-vdW": 0.69, "RPBE": 0.89, "range": "0.33 eV, 49% of their mean size (0.13 eV without RPBE)"}, "top_above_the_free_molecule_eV": {"rev-vdW-DF2": -0.62, "r²SCAN+rVV10": -0.8, "optB88-vdW": -0.52, "RPBE": 0.68, "range": "1.48 eV, 226% of their mean size (0.28 eV without RPBE)", "signs": "differ, but only by RPBE's"}, "reaction_energy_eV": {"rev-vdW-DF2": -1.04, "r²SCAN+rVV10": -1.15, "optB88-vdW": -0.75, "RPBE": -0.5, "range": "0.65 eV, 76% of their mean size (0.40 eV without RPBE)", "signs": "agree"}, "rates": {"about": "By transition-state theory, at kT/h over the highest in free energy of the top and the two sides, with no tunnelling, diffusion or count of equivalent paths. Where two fragments meet, a constant is per site, and is to be multiplied by both coverages. The adsorbate's atoms vibrate harmonically on a rigid slab, with imaginary modes and those under 50 cm⁻¹ raised to that, which understates the entropy of what is loosely bound.", "°C": [200, 300, 400], "forward": {"rev-vdW-DF2_zero_point_change_to_the_top_eV": -0.03, "rev-vdW-DF2_prefactor_over_the_top_at_300_°C_per_s": "2.7e+11", "log10_rate_constant_per_s": {"rev-vdW-DF2": [5.7, 6.7, 7.4], "r²SCAN+rVV10": [5.8, 6.8, 7.4], "optB88-vdW": [4.4, 5.6, 6.5], "RPBE": [2.3, 3.9, 5.0], "range": [3.5, 2.9, 2.4], "range_without_RPBE": [1.4, 1.2, 0.9]}}, "backward": {"rev-vdW-DF2_zero_point_change_to_the_top_eV": 0.02, "rev-vdW-DF2_prefactor_over_the_top_at_300_°C_per_s": "1.8e+13", "log10_rate_constant_per_s": {"rev-vdW-DF2": [-4.2, -1.1, 1.0], "r²SCAN+rVV10": [-5.3, -2.0, 0.3], "optB88-vdW": [-2.4, 0.4, 2.3], "RPBE": [-1.8, 0.8, 2.7], "range": [3.5, 2.8, 2.4], "range_without_RPBE": [2.9, 2.4, 2.0]}}, "from_the_gas": {"about": "Of an ideal gas that is trapped at every collision, and then either leaves or takes this step, on 15 sites a nm².", "collisions_per_site_and_s_at_10_Pa": [8200.0, 7500.0, 6900.0], "log10_chance_per_collision": {"rev-vdW-DF2": [-0.4, -1.3, -2.0], "r²SCAN+rVV10": [0.0, -0.2, -0.8], "optB88-vdW": [-1.3, -2.2, -2.8], "RPBE": [-14.1, -12.8, -11.8], "range": [14.1, 12.6, 11.0], "range_without_RPBE": [1.3, 2.0, 2.0]}}}, "in_rev-vdW-DF2": {"apart": {"cyclo[CH(SiH3)CHCHCHCH]*": "C to 1 Si (×2)", "H*": "H to 1 Mo and 1 Si", "cyclo[CH(SiH2)CHCHCHCH]*": "Si to 2 Mo and 2 Si; H to 1 Mo; C to 1 Si (×2)"}, "along_the_path": {"before": {"eV_against_the_top_on_the_structures_mesh": -0.02, "parting_Si1–H3_Å": 1.56, "bonded": "H to 1 Mo; C to 1 Si (×2)"}, "top": {"eV_against_the_top_on_the_structures_mesh": 0.0, "parting_Si1–H3_Å": 1.59, "bonded": "Si to 1 Mo; H to 1 Mo; C to 1 Si (×2)"}, "after": {"eV_against_the_top_on_the_structures_mesh": -0.33, "parting_Si1–H3_Å": 2.25, "bonded": "Si to 1 Mo and 1 Si; H to 1 Mo and 1 Si; C to 1 Si (×2)"}}, "at_the_top": {"bonds_to_the_slab_Å": {"Si1–Mo(s)": [3.18], "H3–Mo(s)": [1.89], "C7–Si(s)": [1.92], "C9–Si(s)": [1.96]}, "own_bonds_Å": {"Si1–H2": 1.5, "Si1–H3": 1.59, "Si1–H4": 1.49, "Si1–C5": 1.87, "C5–C7": 1.55, "C7–C9": 1.54, "C9–C11": 1.5, "C5–C13": 1.51, "C11–C13": 1.35}, "bader_charge_e": -1.18, "bader_charges_e": {"Si1": 2.57, "C5": -0.7, "C7": -0.62, "C9": -0.57, "C11": -0.04, "C13": -0.04}, "work_function_eV": {"clean": 5.07, "with_it": 4.26}, "d_band_centre_of_the_bonded_atoms_when_clean_eV": -0.1, "largest_move_of_a_slab_atom_Å": 0.29, "wavenumbers_cm-1": "79i 86 100 143 213 226 293 371 419 454 487 540 590 654 699 733 743 797 887 904 918 930 993 1000 1029 1048 1070 1099 1132 1191 1203 1237 1298 1549 1755 2117 2167 2701 2888 2964 3091 3116", "structure_Å": "Si1 0.00 0.00 2.07; H2 0.30 -1.30 2.75; H3 -0.05 -0.64 0.61; H4 1.05 1.00 2.41; C5 -1.80 0.49 2.17; H6 -1.81 1.24 1.33; C7 -2.64 -0.72 1.68; H8 -2.54 -1.55 2.40; C9 -4.07 -0.13 1.75; H10 -4.86 -0.88 1.85; C11 -3.97 0.83 2.91; H12 -4.85 1.25 3.40; C13 -2.69 1.11 3.21; H14 -2.36 1.82 3.97; Mo(s) -0.15 0.13 -1.11; Si(s) -2.26 -1.38 -0.08; Si(s) -4.23 0.68 -0.03"}}, "notes": ["cyclo[CH(SiH3)CHCHCHCH]* is taken as it lands from the gas, with no full bond from its Si to the slab. A form with one may be much lower, and may be the one in which it lands on another face."], "run_times": ["a search for a fragment's poses with the learned potential PET-MAD (74 atoms): 806 s on 16 vCPUs (AMD EPYC).", "a search for a step's saddles with the learned potential PET-MAD (74 atoms): 1,289 s on 16 vCPUs (AMD EPYC).", "rev-vdW-DF2 search for a saddle and its ends in our DFT code, with the learned potential PET-MAD choosing the steps (74 atoms): 178 s on 16 vCPUs (AMD EPYC).", "rev-vdW-DF2 relaxation of a slab in our DFT code (60 atoms): 35 s on 16 vCPUs (Intel Xeon).", "rev-vdW-DF2 single point on a slab in our DFT code, with a search for lower electronic states, 3 runs (60 to 74 atoms): 21 to 194 s each on 16 vCPUs (AMD EPYC, Intel Xeon).", "r²SCAN+rVV10 single point on a slab in our DFT code, with a search for lower electronic states, 2 runs (60 to 74 atoms): 94 to 112 s each on 16 vCPUs (AMD EPYC, Intel Xeon).", "optB88-vdW single point on a slab in our DFT code, with a search for lower electronic states, 2 runs (60 to 74 atoms): 38 to 77 s each on 16 vCPUs (Intel Xeon).", "RPBE single point on a slab in our DFT code, with a search for lower electronic states, 2 runs (60 to 74 atoms): 33 to 96 s each on 16 vCPUs (Intel Xeon).", "searches for saddles and their ends with a learned potential, and not DFT (74 atoms): 33 s on one shared H100.", "rev-vdW-DF2 force constants of an adsorbate by finite differences in our DFT code, 3 runs (74 atoms): 327 to 1,258 s each on 16 vCPUs (AMD EPYC, Intel Xeon)."]}